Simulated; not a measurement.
{"formula": "DyCrTeO6", "space_group": "P-31c", "property": "relaxed structure and formation energy", "method": {"name": "r²SCAN+U (U = 1 eV on Cr)", "program": "our DFT code", "known_error": "On oxides and halides with a U in our tests, it missed measured formation enthalpies by 0.03 eV per atom and volumes by 1% on average. Its competing phases and elements may have used any of our builds. Put on one zero, their energies agreed within 0.13 meV per atom in nine of ten, but about one magnetic run in fifty ended in another state."}, "notes": ["A learned potential took the relaxation's first steps, and DFT finished it. No distortion of lower symmetry was looked for, except any that an order of spins or orbitals brings, so the crystal may be unstable against one.", "The values with spin–orbit coupling rest on a further run, with no atom moved and the spins started along c. All the others leave it out. In our tests on six compounds, our DFT code and VASP differed by 0.01 eV per atom on average in the coupling's effect on the formation energy.", "The hull is built from a list of measured and predicted phases of these elements, in the same method. Most of those were relaxed by a learned potential and then loosely by DFT, which in a few left the potential's cell as it was.", "The energies of the metals with a U, and of O₂, F₂ and Cl₂, each have a shift that is fitted to measured formation enthalpies.", "The relaxed crystal is itself among the listed phases, one from the Materials Project.", "Dy is calculated as trivalent, with its 4f electrons held in the core, so their moment and levels are left out. Its PAW file is pslibrary's, regenerated with an added f projector that was set by agreement with VASP.", "Holding 4f in the core leaves false steps in formation energy from one lanthanide to the next. In our tests against measurement, and relative to La₂O₃, the sesquioxides in plain r²SCAN are bound too weakly by 0.4 eV for each Pr, 0.25 for Nd and 0.1 for Sm, and too strongly by up to 0.1 for Tb to Er and 0.2 for Tm. Gd's and Lu's, with 4f in the valence, are 0.15 and 0.2 too weak on that scale. The steps are smaller in alloys. The energy above the hull mostly cancels these steps. A frozen 4f shell overstates the lanthanides' contraction. In our r²SCAN tests against measured cells, insulators' volumes were typically 2% too large with Pr or Nd and 1 to 2% too small with Dy to Tm, against 0.5% too large with Y, La or Lu.", "Its gap is called direct or indirect in the zone of the magnetic cell, which is twice as large as the crystal's primitive cell and folds its bands.", "In our tests on oxides, the gap in r²SCAN with a U missed measured ones by 0.5 eV on average, and was about as often too wide as too narrow.", "Its values with spin–orbit coupling are our DFT code's without it, plus the changes that VASP finds in r²SCAN+U, since our DFT code can't add it with our PAW files that hold 4f electrons in the core.", "r²SCAN+U can choose the wrong magnetic order, or give one to a crystal that really has none."], "caution": "Some of these results are doubtful; see the notes after them.", "structure": {"cell": {"a": 5.119, "c": 9.716}, "sites": [["Dy", "2b", 0, 0, 0], ["Cr", "2c", "1/3", "2/3", 0.25], ["Te", "2d", "2/3", "1/3", 0.25], ["O", "12i", 0.009, 0.3653, 0.6401]], "relaxed_in": "r²SCAN+U (U = 1 eV on Cr)", "before_relaxation": {"source": "a calculated one from the Materials Project", "space_group": "P-31c", "cell": {"a": 5.117, "c": 9.696}, "sites": [["Dy", "2b", 0, 0, 0], ["Cr", "2c", "1/3", "2/3", 0.25], ["Te", "2d", "2/3", "1/3", 0.25], ["O", "12i", 0.0088, 0.3657, 0.64]]}}, "values": {"formation_energy_eV_per_atom": -2.421, "energy_above_hull_meV_per_atom": 0, "band_gap_eV": 3.2, "gap_is_direct": false, "least_direct_gap_eV": 3.36, "density_g_per_cm3": 6.6, "volume_Å3_per_atom": 12.25, "magnetic_order_without_4f_moments": "antiferromagnetic", "kind_of_order_is_decided_in_this_method": true, "net_moment_without_4f_moments_μB_per_formula_unit": 0.0, "formation_energy_with_spin_orbit_eV_per_atom": -2.41, "band_gap_with_spin_orbit_eV": 3.19, "dimensions_of_bonding": 3, "is_polar": false, "nearest_neighbours_Å": {"Te–O": 1.93, "Cr–O": 1.99, "Dy–O": 2.3}, "neighbours": {"Dy": "6 O at 2.30 Å [DyO₆ octahedron]", "Cr": "6 O at 1.99 Å [CrO₆ octahedron, angles 80 to 94°]", "Te": "6 O at 1.93 Å [TeO₆ octahedron, angles 84 to 92°]", "O": "1 Te at 1.93 Å, 1 Cr at 1.99 Å (Te–O–Cr 98°) and 1 Dy at 2.30 Å"}, "shortest_distances_of_other_pairs_Å": {"Dy–Cr": 3.83}, "lowest_mixture_of_other_formulas": [{"formula": "Cr2TeO6", "space_group": "P4_2/mnm", "share_of_atoms": 0.5, "formation_energy_eV_per_atom": -1.906}, {"formula": "Dy2TeO6", "space_group": "P2_12_12_1", "share_of_atoms": 0.5, "formation_energy_eV_per_atom": -2.914, "structure_is_from": "the Materials Project"}], "energy_above_that_mixture_meV_per_atom": -11}, "notes_on_the_results": {"notes": ["Through its 6 O, Dy shares corners with 6 Cr and 6 Te. Through its 6 O, Cr shares edges with 3 Te, and corners with 6 Dy. Through its 6 O, Te shares edges with 3 Cr, and corners with 6 Dy.", "The formation energy is relative to hcp Dy (taken without spin, though weak 5d moments would lower that metal by about 20 meV per atom in r²SCAN with 4f frozen), Cr's fitted energy, trigonal Te and O₂'s fitted energy.", "Learned potentials relaxed some other structures of this formula and put them higher, and DFT didn't calculate them, so one may still be lower.", "Occupations of the d shells' natural orbitals, out of 1 for each spin, with U = 1 eV on Cr: Cr, majority 0.98 × 3, 0.30 × 2 and minority 0.24 × 2, 0.09 × 2, 0.08.", "In VASP's r²SCAN+U, the gap with spin–orbit coupling is 3.13 eV, against 3.13 eV without it."]}, "run_times": {"relaxation_and_ground_state": ["The learned potential PET-OMat, first guess at the structure, which DFT may not use (18 atoms): 7 s on 4 vCPUs (AMD EPYC).", "Our DFT code, r²SCAN+U single point, 6 runs (18 atoms): from 9 s (48 k-points, light settings) to 19 s (96 k-points, spin-polarised, light settings) on 4 vCPUs (AMD EPYC), summing to 87 s.", "Our DFT code, r²SCAN+U single point, 6 runs (spin-polarised): from 11 s (36 atoms, 24 k-points, light settings) to 51 s (36 atoms, 128 k-points) on 16 vCPUs (AMD EPYC), summing to 2.2 min.", "Our DFT code, r²SCAN+U relaxation (18 atoms, 48 k-points, spin-polarised, 5 steps): 8 s on 16 vCPUs (AMD EPYC).", "Our DFT code, r²SCAN+U single point with band energies, 3 runs (36 atoms, 128 k-points, spin-polarised): from 38 s (bands at 10 k-points) to 67 s (bands at 46 k-points) on 16 vCPUs (AMD EPYC), summing to 2.6 min."]}}